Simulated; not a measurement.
{"formula": "PdP2", "space_group": "C2/c", "property": "Bader charges", "method": {"name": "r²SCAN, with Bader's analysis of the density", "program": "our DFT code", "known_error": "In our tests on over 100 crystals, our DFT code's and VASP's mean charges of an element differed by 0.01 e in the median, and by about 0.3 e at most, in perchlorates, where our DFT code's match a calculation with all the electrons."}, "notes": ["A Bader charge is not an oxidation state: in a salt it's usually smaller, and in an alloy it also counts how the atoms share the space.", "Our own script averages the atoms' charges, and gives any maximum of the density on a bond between two like atoms of a non-metal or metalloid to those atoms."], "values": {"mean_charges_e": {"Pd": 0.0, "P": 0.0}, "mean_basin_volumes_Å3": {"Pd": 17.8, "P": 16.4}}, "structure": {"cell": {"a": 6.895, "b": 5.864, "c": 5.887, "beta": 121.67}, "sites": [["Pd", "4c", 0.25, 0.25, 0], ["P", "8f", 0.1862, 0.1241, 0.334]], "relaxed_in": "r²SCAN", "starting_structure": "a calculated one from the Materials Project"}, "ground_state": {"method": "r²SCAN", "program": "our DFT code", "energy_above_hull_meV_per_atom": 0, "magnetic_order": "none"}, "notes_on_the_results": {"notes": ["The remaining notes are on the crystal's structure and ground state.", "At its size, the gap in r²SCAN is typically 20 to 40% too narrow, by our tests, and can be under half the real one."]}, "run_times": {"this_property": ["Our DFT code, r²SCAN single point with Bader charges (6 atoms, 384 k-points): 11 s on 4 vCPUs (AMD EPYC)."]}}